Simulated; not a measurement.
{"title": "Zn(C₂H₅)₂(g) + H* → ZnC₂H₅* + C₂H₆(g), at a surface P atom on H-covered GaP(001)-2×2", "sort": "exchange with a surface group", "process": "epitaxy on GaP from the vapour, or its doping, pretreatment or contamination", "equation": "Zn(C₂H₅)₂(g) + H* → ZnC₂H₅* + C₂H₆(g)", "surface": "H-covered GaP(001)-2×2: rows of P dimers. One atom of each dimer bears H. The site is a surface P atom. In the equation, * marks a group on the surface.", "molecules": ["diethylzinc"], "series": [{"series": "exchange with a surface group, as the reaction changes (crystal: GaP; face: (001)-2×2; cover of the other sites: H; at a surface P atom)", "what_changes": "the reaction", "here": "Zn(C₂H₅)₂(g) + H* → ZnC₂H₅* + C₂H₆(g)"}, {"series": "exchange with a surface group, as the crystal changes (reaction: Zn(C₂H₅)₂(g) + H* → ZnC₂H₅* + C₂H₆(g); face: (001)-2×2; cover of the other sites: H; at a surface P atom)", "what_changes": "the crystal", "here": "GaP"}], "method": {"slab": "The slab has 7 atomic layers, and was built at the bulk's r²SCAN+rVV10 lattice constants. Its lowest two layers are held, as is the underside's ending of H on three dangling bonds in four. The top's reconstruction and cover were chosen, and weren't tested against others. For this record DFT relaxed all but the 28 held atoms of the slab's 72 (Ga₂₄P₃₂H₁₆), in a periodic cell of 10.87 by 10.87 Å at 90° (1.18 nm²) that is 27.5 Å high. Any DFT that went into making the slab beforehand, as for its lattice constants, was done in our DFT code, another plane-wave PAW code.", "dft": "Plane-wave PAW DFT in VASP 6.6.1, with a cutoff of 500 eV, a 2×2 mesh of k-points shifted from Γ by 0.5 and 0.5 of a step, Gaussian smearing of 0.02 eV and a dipole correction. Each gas is one molecule in a box, at the same cutoff. The PAW datasets are VASP's C_GW_new, Ga_d, H_GW, P_h and Zn_GW, whose projectors are applied in real space on slabs. Structures were converged on r²SCAN+rVV10's own forces, to 0.03 eV/Å unless a doubt says otherwise, by our optimiser, in which a learned potential only chooses the next point. Each energy is then a single point from a fresh start, with its total moment held at a whole number. Where a closed shell on a slab had orbitals that polarise easily, or a narrow gap, a start with opposed moments was tried too, and a triplet if that won, if the gap was narrow or, in r²SCAN+rVV10, if one atom had filled and empty levels close together. A molecule with a small gap was tried at other total moments. Other methods began from r²SCAN+rVV10's moments, and on a slab kept an open shell's total. The lowest state is given, and that search can miss a lower one. The values in HSE06-D3(BJ), rev-vdW-DF2 and RPBE are such single points on r²SCAN+rVV10's structures, and not those methods' own minima or saddles. RPBE has no dispersion term, so can put a state that dispersion binds, as it does a large adsorbed molecule, far too high. Short launches in RPBE start each run, seed its spins, and print the charges of r²SCAN+rVV10's orbitals, which they then hold still. Their energies and forces, of which VASP can warn, aren't used.", "search": "Paths were searched with the potential PET-MAD (PET-MAD-S 1.6, learned from r²SCAN without spin), with D3(BJ) added. From 1 choice of reacting atoms it relaxed 112 poses with the bonds half made, tried to climb from 16 of them to saddles, and drove the bonds from 10 other starts, and found 10 paths, repeats included. 3 of the lowest paths were then tried in DFT. The record gives one that runs downhill from the gas if there is one, and otherwise the lowest, preferring those without side reactions. Each saddle has a negative curvature in DFT, and was followed down on both sides. A lower path, or another reaction altogether, may exist. Any barrier between the gas and the path's start wasn't searched for in DFT.", "zero_point_terms": "They are harmonic, from the vibrations of 20 atoms at and around the reacting bonds, with all the others held. Each is for r²SCAN+rVV10's own states, and needn't suit a method whose value is between others. DFT's are from central differences of 0.03 Å, which soften the turning of an X–H, so that a free H₂'s or HF's reads up to about 200i cm⁻¹. "}, "known_errors": ["This sort of step hasn't been checked against measurements. Where 17 of our saddles' energies from the gas were set against experiments, mostly for small molecules on silicon and metals, r²SCAN+rVV10 was off by 0.38 eV on average (70% of their mean size), and too low in 16. On the same structures the error was 0.30 eV (55%) in rev-vdW-DF2, 0.28 eV (51%) in RPBE. These checks, and any counts of repeated searches, are from calculations in our DFT code, another code. On our DFT code's structures for 81 cases, VASP's barriers and energies differed from that code's by a mean 0.016 eV in r²SCAN+rVV10 (1.4% of their mean size), by 0.009 eV or less in HSE06-D3(BJ) and RPBE (under 1%), and by 0.031 eV in rev-vdW-DF2 (3%). In the 38 quickest of 64 cases that were repeated whole, r²SCAN+rVV10's values differed by a median 0.013 eV (1%). But three of those searches ended with another path or site, and had values up to fourfold, or 1.5 eV, apart.", "In 94 random steps of this kind, a second search with two to four times the tries found a path more than 0.1 eV lower, or one with no barrier, in 6, where barriers averaged 1.0 eV. Six slower ones hadn't ended, and neither search can find a mechanism that wasn't among its routes.", "In our DFT code, a finer k-mesh moved barriers and reaction energies by under 0.01 eV on average (under 1%), and by 0.17 eV at most.", "Energies are electronic ones, extrapolated to no smearing, with no zero-point, thermal or entropy terms and no spin–orbit coupling. They hold for this slab and coverage, and the slab's size wasn't varied for this case."], "reacting_bonds": {"site_and_mechanism": "the molecule's C atom bonds to the surface group's H atom, and the rest of the molecule stays on the surface", "bonds_to_form": ["C74–H71"], "bonds_to_break": ["Zn73–C74", "P4–H71"], "pairs_that_the_search_drew_together": ["Zn73–P4"]}, "outcome": "One saddle was found on the path.", "values": [{"quantity": "barrier", "definition": "The energy of the saddle less that of the path's start.", "eV": {"r²SCAN+rVV10": 0.85, "HSE06-D3(BJ)": 0.9, "rev-vdW-DF2": 0.83, "RPBE": 0.71}, "agreement": "The slab's 3 methods with dispersion span 0.07 eV, or 8% of r²SCAN+rVV10's value.", "zero_point_term_to_add_eV": {"r²SCAN+rVV10": -0.08}}, {"quantity": "saddle's energy from the gas", "definition": "The energy of the saddle less that of the reactants apart. It's negative where the saddle lies below the gas's level.", "eV": {"r²SCAN+rVV10": 0.14, "HSE06-D3(BJ)": 0.1, "rev-vdW-DF2": 0.27, "RPBE": 1.18}, "agreement": "The slab's 3 methods with dispersion agree on the sign, and span 0.17 eV, or 121% of r²SCAN+rVV10's value. RPBE, without dispersion, has the same sign as r²SCAN+rVV10.", "zero_point_term_to_add_eV": {"r²SCAN+rVV10": -0.08}}, {"quantity": "reverse barrier", "definition": "The energy of the saddle less that of the path's end.", "eV": {"r²SCAN+rVV10": 1.73, "HSE06-D3(BJ)": 1.81, "rev-vdW-DF2": 1.7, "RPBE": 1.88}, "agreement": "The slab's 3 methods with dispersion span 0.11 eV, or 6% of r²SCAN+rVV10's value.", "zero_point_term_to_add_eV": {"r²SCAN+rVV10": -0.18}}, {"quantity": "largest rise", "definition": "Each method's own largest rise from one state to a later one, between the reactants and the products, among the states that it calculated. In r²SCAN+rVV10 it's from the path's start to the saddle.", "eV": {"r²SCAN+rVV10": 0.85, "HSE06-D3(BJ)": 0.9, "rev-vdW-DF2": 0.83, "RPBE": 1.18}, "agreement": "The slab's 3 methods with dispersion span 0.07 eV, or 8% of r²SCAN+rVV10's value.", "zero_point_term_to_add_eV": {"r²SCAN+rVV10": -0.08}}, {"quantity": "adsorption energy", "definition": "The energy of the path's start less that of the reactants apart. It's negative where the gas binds, before it reacts. Only places near the reacting sites were searched.", "eV": {"r²SCAN+rVV10": -0.71, "HSE06-D3(BJ)": -0.81, "rev-vdW-DF2": -0.56, "RPBE": 0.47}, "agreement": "The slab's 3 methods with dispersion agree on the sign, and span 0.25 eV, or 35% of r²SCAN+rVV10's value. RPBE, without dispersion, has the opposite sign to r²SCAN+rVV10.", "zero_point_term_to_add_eV": {"r²SCAN+rVV10": 0.0}}, {"quantity": "reaction energy", "definition": "The energy of the products apart less that of the reactants apart. It's negative where the step releases energy. The surface after was relaxed from this path's end, and may not be in its lowest form.", "eV": {"r²SCAN+rVV10": -1.32, "HSE06-D3(BJ)": -1.43, "rev-vdW-DF2": -1.24, "RPBE": -1.11}, "agreement": "The slab's 3 methods with dispersion agree on the sign, and span 0.19 eV, or 14% of r²SCAN+rVV10's value. RPBE, without dispersion, has the same sign as r²SCAN+rVV10.", "zero_point_term_to_add_eV": {"r²SCAN+rVV10": 0.07}}, {"quantity": "reaction energy before anything leaves", "definition": "The energy of the path's end less that of the reactants apart.", "eV": {"r²SCAN+rVV10": -1.59, "HSE06-D3(BJ)": -1.71, "rev-vdW-DF2": -1.43, "RPBE": -0.7}, "agreement": "The slab's 3 methods with dispersion agree on the sign, and span 0.28 eV, or 18% of r²SCAN+rVV10's value. RPBE, without dispersion, has the same sign as r²SCAN+rVV10.", "zero_point_term_to_add_eV": {"r²SCAN+rVV10": 0.09}}, {"quantity": "desorption energy of what leaves", "definition": "The energy of the products apart less that of the path's end. It includes the surface's relaxation afterwards, and no barrier to it was searched for.", "eV": {"r²SCAN+rVV10": 0.27, "HSE06-D3(BJ)": 0.28, "rev-vdW-DF2": 0.19, "RPBE": -0.41}, "agreement": "The slab's 3 methods with dispersion agree on the sign, and span 0.09 eV, or 33% of r²SCAN+rVV10's value. RPBE, without dispersion, has the opposite sign to r²SCAN+rVV10.", "zero_point_term_to_add_eV": {"r²SCAN+rVV10": -0.02}}], "rate_constants": {"about": "log₁₀ of rates in s⁻¹ over one saddle at one site, by harmonic transition-state theory. Each takes its method's energies, and r²SCAN+rVV10's quantum vibrations of the atoms that the zero-point terms cover, with those under 50 cm⁻¹ raised to that. The spread is that of the methods with dispersion. It isn't the whole error, since tunnelling, other paths, anharmonic motion and the other atoms' entropy are left out. None is given where a barrier is too low for the theory, or from a molecule that the method binds by under 3kT. They haven't been checked against measurements, and aren't rates of growth or etching.", "tables": [{"of": "From the gas over the saddle. It's for a free site and an ideal gas at 1 Torr, and holds while adsorbed molecules mostly desorb again. None is given where they would mostly fill the site.", "rates": [{"celsius": 400, "log10_per_second": {"r²SCAN+rVV10": 0.8, "HSE06-D3(BJ)": 1.1, "rev-vdW-DF2": -0.2, "RPBE": -7.0}, "spread_in_decades": 1.3}, {"celsius": 550, "log10_per_second": {"r²SCAN+rVV10": 1.0, "HSE06-D3(BJ)": 1.3, "rev-vdW-DF2": 0.2, "RPBE": -5.3}, "spread_in_decades": 1.1}, {"celsius": 700, "log10_per_second": {"r²SCAN+rVV10": 1.3, "HSE06-D3(BJ)": 1.5, "rev-vdW-DF2": 0.6, "RPBE": -4.1}, "spread_in_decades": 0.9}]}, {"of": "From the path's start over the saddle. The molecule can desorb instead, so this doesn't rank gases by how readily they react.", "rates": [{"celsius": 400, "log10_per_second": {"r²SCAN+rVV10": 7.2, "HSE06-D3(BJ)": 6.8, "rev-vdW-DF2": 7.3, "RPBE": null}, "spread_in_decades": 0.5}, {"celsius": 550, "log10_per_second": {"r²SCAN+rVV10": 8.3, "HSE06-D3(BJ)": 7.9, "rev-vdW-DF2": 8.4, "RPBE": null}, "spread_in_decades": 0.5}, {"celsius": 700, "log10_per_second": {"r²SCAN+rVV10": 9.0, "HSE06-D3(BJ)": 8.7, "rev-vdW-DF2": 9.1, "RPBE": null}, "spread_in_decades": 0.4}]}, {"of": "Backwards from the path's end over the saddle. The molecule can desorb instead, so this doesn't rank gases by how readily they react.", "rates": [{"celsius": 400, "log10_per_second": {"r²SCAN+rVV10": 0.4, "HSE06-D3(BJ)": -0.2, "rev-vdW-DF2": null, "RPBE": null}}, {"celsius": 550, "log10_per_second": {"r²SCAN+rVV10": 2.5, "HSE06-D3(BJ)": 2.1, "rev-vdW-DF2": null, "RPBE": null}}, {"celsius": 700, "log10_per_second": {"r²SCAN+rVV10": null, "HSE06-D3(BJ)": 3.7, "rev-vdW-DF2": null, "RPBE": null}}]}]}, "notes": ["HSE06-D3(BJ)'s exact exchange is on VASP's coarser grid (PRECFOCK = Fast). "], "states": {"about": "All of these are r²SCAN+rVV10's, unless a key names another method. An atom's number is its place in the cell, and a bonded neighbour is any atom within about 1.3 times the sum of the covalent radii, which at a saddle can be a mere contact. Energies count from the surface before the step, with any arriving gas far away. An imaginary wavenumber is from DFT's curvature along a direction that the optimiser's model gave, so its size is roughly a lower limit. Stiff vibrations are the harmonic ones above 1300 cm⁻¹, of the atoms around the reacting bonds alone. A slab's gap and edges are those of the whole thin slab at its k-points, surface states and underside included, so they aren't the material's own. Those points omit Γ, so they can overstate even the slab's gap, and serve only to compare states. Where a molecule has no bound empty level, its LUMO is a state of its box. The dipole is the whole cell's, and is positive where its positive end is on top. Bader's charges are left out where their basins were doubtful, and on a slab with covalent bonds between like atoms, where their signs can mislead. Hirshfeld's are on another scale, and are usually several times smaller. ", "in_order": [{"state": "the surface before the step", "is": "a minimum", "lengths_Å": {"P4–H71": 1.41}, "stiff_vibrations_per_cm": [2399], "bonded_neighbours_Å": {"P4": "H71 1.41, P5 2.24, Ga14 2.42, Ga12 2.42", "H71": "P4 1.41"}, "hirshfeld_charges_e": {"P4": 0.01, "H71": 0.0}, "gap_eV": {"r²SCAN+rVV10": 1.89, "HSE06-D3(BJ)": 2.46}, "band_edges_from_the_vacuum_eV": {"r²SCAN+rVV10": {"highest_filled": -5.05, "lowest_empty": -3.16}, "HSE06-D3(BJ)": {"highest_filled": -5.36, "lowest_empty": -2.9}}, "dipole_e_Å": -0.24}, {"state": "the arriving gas", "is": "a molecule of ZnC₄H₁₀", "lengths_Å": {"Zn73–C74": 1.93}, "bonded_neighbours_Å": {"Zn73": "C74 1.93, C81 1.93", "C74": "H79 1.10, H80 1.10, C75 1.53, Zn73 1.93"}, "hirshfeld_charges_e": {"Zn73": 0.42, "C74": -0.2}, "homo_lumo_gap_eV": {"r²SCAN+rVV10": 5.1, "HSE06-D3(BJ)": 5.47}}, {"state": "the path's start", "is": "a minimum", "energy_eV": -0.71, "lengths_Å": {"C74–H71": 3.32, "Zn73–C74": 1.97, "P4–H71": 1.42, "Zn73–P4": 3.45}, "bonded_neighbours_Å": {"P4": "H71 1.42, P5 2.24, Ga12 2.42, Ga14 2.42", "H71": "P4 1.42", "Zn73": "C81 1.95, C74 1.97, P6 2.67", "C74": "H80 1.10, H79 1.10, C75 1.53, Zn73 1.97"}, "hirshfeld_charges_e": {"P4": 0.02, "H71": 0.0, "Zn73": 0.33, "C74": -0.2}, "gap_eV": {"r²SCAN+rVV10": 1.89, "HSE06-D3(BJ)": 2.46}, "dipole_e_Å": -0.36, "other_bonds_since_the_reactants": "P6–Zn73 formed"}, {"state": "the saddle", "is": "a saddle", "energy_eV": 0.14, "lengths_Å": {"C74–H71": 1.57, "Zn73–C74": 2.11, "P4–H71": 1.69, "Zn73–P4": 3.19}, "angles_deg": {"Zn73–C74–H71": 61, "P4–H71–C74": 157}, "imaginary_wavenumber_per_cm": 1023, "bonded_neighbours_Å": {"P4": "H71 1.69, P5 2.26, Ga14 2.37, Ga12 2.41", "H71": "P4 1.69", "Zn73": "C81 1.96, C74 2.11, P6 2.47", "C74": "H79 1.10, H80 1.11, C75 1.52, Zn73 2.11"}, "hirshfeld_charges_e": {"P4": -0.06, "H71": 0.0, "Zn73": 0.34, "C74": -0.15}, "gap_eV": {"r²SCAN+rVV10": 1.85, "HSE06-D3(BJ)": 2.41}, "dipole_e_Å": -0.22, "other_bonds_since_the_reactants": "P6–Zn73 formed"}, {"state": "the path's end", "is": "a minimum", "energy_eV": -1.59, "lengths_Å": {"C74–H71": 1.1, "Zn73–C74": 3.19, "P4–H71": 3.14, "Zn73–P4": 2.26}, "bonded_neighbours_Å": {"P4": "Zn73 2.26, P5 2.27, Ga14 2.41, Ga12 2.43", "H71": "C74 1.10", "Zn73": "C81 1.93, P4 2.26, P5 2.89", "C74": "H79 1.09, H80 1.10, H71 1.10, C75 1.52"}, "hirshfeld_charges_e": {"P4": -0.11, "H71": 0.01, "Zn73": 0.36, "C74": -0.12}, "gap_eV": {"r²SCAN+rVV10": 1.85, "HSE06-D3(BJ)": 2.41}, "dipole_e_Å": -0.08, "other_bonds_since_the_reactants": "P5–Zn73 formed"}, {"state": "the surface after the step", "is": "a minimum", "lengths_Å": {"Zn73–P4": 2.24}, "bonded_neighbours_Å": {"P4": "Zn73 2.24, P5 2.27, Ga14 2.41, Ga12 2.41", "Zn73": "C81 1.93, P4 2.24"}, "hirshfeld_charges_e": {"P4": -0.12, "Zn73": 0.38}, "gap_eV": {"r²SCAN+rVV10": 1.87, "HSE06-D3(BJ)": 2.44}, "band_edges_from_the_vacuum_eV": {"r²SCAN+rVV10": {"highest_filled": -4.83, "lowest_empty": -2.96}, "HSE06-D3(BJ)": {"highest_filled": -5.14, "lowest_empty": -2.71}}, "dipole_e_Å": -0.1}, {"state": "the leaving gas", "is": "a molecule of C₂H₆", "lengths_Å": {"C74–H71": 1.09}, "bonded_neighbours_Å": {"H71": "C74 1.09", "C74": "H71 1.09, H79 1.09, H80 1.09, C75 1.52"}, "hirshfeld_charges_e": {"H71": 0.04, "C74": -0.11}, "homo_lumo_gap_eV": {"r²SCAN+rVV10": 8.33, "HSE06-D3(BJ)": 8.76}}]}, "structures": {"about": "Positions in Å of the reacting groups and the atoms that hold them, with the vacuum along +z. The slab is periodic in its plane, so two bonded atoms may be printed a cell apart. The minima and saddles are r²SCAN+rVV10's.", "the path's start": "P4 6.19 4.75 14.86; P5 4.62 6.32 15.17; P6 9.01 7.39 15.11; Ga12 5.28 2.82 13.72; Ga14 8.11 5.68 13.72; H71 6.50 4.41 16.20; Zn73 8.51 5.79 17.19; C74 9.80 4.40 16.66; C75 10.38 3.59 17.82; H76 11.05 2.79 17.49; H77 10.95 4.23 18.51; H78 9.60 3.11 18.41; H79 9.28 3.72 15.96; H80 10.60 4.88 16.07; C81 7.09 6.74 18.13; C82 6.17 5.85 18.97; H83 5.40 6.43 19.49; H84 5.64 5.11 18.35; H85 6.73 5.29 19.73; H86 7.56 7.50 18.76; H87 6.49 7.29 17.39", "the saddle": "P4 6.28 4.72 14.96; P5 4.68 6.30 15.19; P6 8.96 7.33 15.03; Ga12 5.31 2.85 13.78; Ga14 8.01 5.62 13.61; H71 7.38 4.70 16.23; Zn73 8.07 6.29 17.09; C74 8.67 4.27 17.02; C75 7.98 3.17 17.81; H76 8.65 2.32 17.99; H77 7.63 3.54 18.78; H78 7.10 2.78 17.28; H79 9.11 3.89 16.09; H80 9.52 4.66 17.60; C81 7.07 7.35 18.39; C82 6.51 6.51 19.54; H83 5.94 7.12 20.26; H84 5.84 5.73 19.18; H85 7.31 6.02 20.11; H86 7.71 8.16 18.76; H87 6.24 7.84 17.86", "the path's end": "P4 6.23 4.73 14.93; P5 4.63 6.34 15.10; P6 9.02 7.33 15.14; Ga12 5.29 2.83 13.76; Ga14 8.09 5.67 13.72; H71 8.91 3.75 16.23; Zn73 6.41 5.27 17.11; C74 9.07 3.52 17.29; C75 8.06 2.51 17.80; H76 8.25 2.25 18.85; H77 7.03 2.89 17.75; H78 8.10 1.59 17.21; H79 10.09 3.14 17.39; H80 9.02 4.47 17.84; C81 6.48 6.02 18.89; C82 6.80 5.06 20.03; H83 6.82 5.58 21.00; H84 6.07 4.26 20.11; H85 7.78 4.59 19.91; H86 7.23 6.83 18.84; H87 5.52 6.51 19.05"}, "run_times": ["relaxations with the learned potential PET-MAD and D3(BJ) (72 atoms): 32 s on 8 vCPUs (AMD EPYC).", "search for the step's paths with the learned potential PET-MAD and D3(BJ) (87 atoms): 800 s on 16 vCPUs (Intel Xeon).", "r²SCAN+rVV10 relaxation in VASP, with the learned potential PET-MAD choosing the steps (72 atoms): 2,016 s on 16 vCPUs (AMD EPYC).", "r²SCAN+rVV10 single point in VASP, after a rough start in RPBE, 8 runs (72 to 87 atoms): 311 to 783 s each on 32 vCPUs (AMD EPYC, Intel Xeon).", "r²SCAN+rVV10 relaxation of a molecule in VASP, with the learned potential PET-MAD choosing the steps, 3 runs (8 to 15 atoms): 124 to 4,083 s each on 8 vCPUs (AMD EPYC).", "r²SCAN+rVV10 single point of a molecule in VASP, after a rough start in RPBE, 2 runs (8 to 15 atoms): 107 to 162 s each on 8 vCPUs (AMD EPYC).", "r²SCAN+rVV10 search for saddles and their ends in VASP, with the learned potential PET-MAD choosing the steps (87 atoms): 8,440 s on 32 vCPUs (AMD EPYC).", "r²SCAN+rVV10 relaxation in VASP, with the learned potential PET-MAD choosing the steps, 4 runs (79 to 87 atoms): 1,124 to 1,798 s each on 32 vCPUs (AMD EPYC, Intel Xeon).", "rev-vdW-DF2 single point of a molecule in VASP, after a rough start in RPBE, 2 runs (8 to 15 atoms): 51 to 94 s each on 8 vCPUs (AMD EPYC).", "RPBE single point of a molecule in VASP, after a rough start in RPBE, 2 runs (8 to 15 atoms): 35 to 50 s each on 8 vCPUs (AMD EPYC, Intel Xeon).", "HSE06-D3(BJ) single point of a molecule in VASP, after a rough start in RPBE, 2 runs (8 to 15 atoms): 40 to 84 s each on 8 vCPUs (AMD EPYC).", "rev-vdW-DF2 single point in VASP, after a rough start in RPBE (72 atoms): 293 s on 16 vCPUs (Intel Xeon).", "RPBE single point in VASP, after a rough start in RPBE (72 atoms): 242 s on 16 vCPUs (Intel Xeon).", "HSE06-D3(BJ) single point in VASP, after a rough start in RPBE, 5 runs (72 to 87 atoms): 959 to 2,370 s each on 32 vCPUs (AMD EPYC, Intel Xeon).", "rev-vdW-DF2 single point in VASP, after a rough start in RPBE, 4 runs (79 to 87 atoms): 226 to 369 s each on 32 vCPUs (AMD EPYC, Intel Xeon).", "RPBE single point in VASP, after a rough start in RPBE, 4 runs (79 to 87 atoms): 179 to 319 s each on 32 vCPUs (AMD EPYC).", "r²SCAN+rVV10 force constants by finite differences in VASP, 5 runs (72 to 87 atoms): 3,985 to 19,387 s each on 32 vCPUs (AMD EPYC, Intel Xeon).", "r²SCAN+rVV10 force constants by finite differences in VASP, 2 runs (8 to 15 atoms): 1,664 to 7,925 s each on 8 vCPUs (AMD EPYC)."]}